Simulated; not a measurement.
{"step": "RuCp2* → Ru(Cp)* + (Cp)*", "covered_by": "H*, 20 in the cell, or 11.8 a nm²", "abbreviations": {"Cp": "cyclopentadienyl, C5H5"}, "face": "Ru(10-15)", "about": "Part of a network of reactions for the thermal atomic layer deposition of Ru on itself. The slab was cut from the crystal at rev-vdW-DF2's lattice (a = 2.711, c = 4.276 Å), and is 7.2 Å thick, with its lowest 50% of atoms held. It has narrow (0001) terraces, between steps of both close-packed sorts. In rev-vdW-DF2's tests of this slab with Cl, CO and an adatom, a finer k-mesh than the energies' moved an energy of adsorption by up to 0.01 eV (0.6%), a wider cell (where the site was the same) by 0.01 eV (0.6%), and more held layers by 0.13 eV (7.0%), where the percentages are of those energies' mean size.", "method": "Plane-wave PAW DFT in our DFT code. rev-vdW-DF2 made the structures and vibrations, from starts that learned potentials proposed, and r²SCAN+rVV10, optB88-vdW and RPBE are single points on those structures. optB88-vdW is close kin to rev-vdW-DF2, so their agreement shows little. RPBE has no dispersion, so it binds large fragments too weakly, to the slab and to each other. A star marks what is adsorbed. Energies are electronic, with no zero-point energy unless they say so. PET-MAD ran with D3 dispersion. The slab is Ru100, with its lowest 50 atoms held, in a cell of 1.69 nm² by 25 Å, with a dipole correction. Its k-mesh is 2×2 shifted for structures and 2×2 shifted for energies, which are extrapolated from a Gaussian smearing of 0.2 eV. Each energy had a search for lower electronic states. rev-vdW-DF2's also tested for a magnet, and the other methods have spin only where it found one. In a bond or a structure the slab's atoms are marked (s) and the layer's (l), and z is from the slab's highest atom under the layer alone. Atoms count as bonded within 1.22 times the sum of their covalent radii plus 0.1 Å, and hollows of different stacking aren't told apart. Wavenumbers are with the slab held still, so by the reduced mass the stretch of a bond to one of its atoms is too low, by up to about half where that atom is much the lighter. The layer is held still too, so the stretch of a heavy atom's bond to one of its light atoms can be several times too low. The layer's copies are spectators, and whatever the equation names is added to them. Every structure has that same count, which stay whole on the slab but are arranged anew, and its energy is taken against the layer alone, as its own search arranged it, which needn't be the lowest way. What is added can squeeze the spectators into the rest of a small cell, which can cost more than on a wide face at this coverage. Only a metal atom that is added, bare or in a complex, may bond to spectators, and not if one of its ligands is their like. Any other bond to one counts as another species, and so as another step. Whether such a layer would form, or last at a process's temperature, isn't tested here. Each reactant and product is at its lowest found, in a cell of its own with the whole layer. But RuCp2* was sought by landing the free molecule, so a lower form may lie behind a barrier. A path may pass through such a form, and the values still count from the given one.", "the_layer_alone_in_rev-vdW-DF2": {"copies_by_their_bonds": {"H to 3 Ru": 10, "H to 2 Ru": 10}}, "search": "The learned potential PET-MAD began 32 scans, tried tops in 112 further arrangements of the spectators, and refined the lowest. Another search began from a low pose of RuCp2* that DFT had relaxed. DFT tried only the lowest few paths, and a lower one may exist. Moves between sites, of the spectators too, are taken to be faster than the step.", "known_errors": ["Against 15 barriers of small molecules on Ru, Rh, Ir and NiAl, derived from measurements (three are those of functionals that match molecular beams, one of them RPBE), the mean absolute error was 0.41 eV (46% of the mean size) in rev-vdW-DF2, 0.50 (55%) in r²SCAN+rVV10, 0.35 (39%) in optB88-vdW and 0.16 (18%) in RPBE. On average rev-vdW-DF2 put the 7 from the gas 0.56 eV (77%) too low, the 5 splittings on the surface 0.29 eV (31%) too low and the 3 recombinations 0.28 eV (22%) too high. In rev-vdW-DF2, 29 differences between them of over 0.2 eV (0.87 on average) were 58% off, and 86% had the right sign. So rev-vdW-DF2 missed our pass mark (0.2 eV and 25%, with differences under 50% off and 85% right in sign). RPBE met it. Trends between faces are barely tested. No measured case had a halogen, a precursor or a large ligand, or was on Mo or a silicide.", "In all 26 whole reactions that were checked against tabulated enthalpies (of metal halides, carbonyls and RuO₄), all four methods put the way from the gaseous precursor to the film too far uphill, by a mean 1.6 to 1.9 eV a molecule (47% to 57% of the mean size). Their spread doesn't show this error, and how it's shared among the steps is unknown.", "That check is of clean faces. Among spectators only two values were checked, water's binding among O on Ru and CO's barrier to burning among O on Rh (with 0.44 of a layer, against the measured 0.5), and the mean absolute error was 0.18 eV (20% of the mean size) in rev-vdW-DF2, 0.33 (37%) in r²SCAN+rVV10, 0.18 (21%) in optB88-vdW and 0.27 (30%) in RPBE. These are too few for a pass.", "A lower arrangement may exist. A fragment that is no step's reactant has seldom had such a start.", "Of 161 random states and tops on covered faces, a search twice as long from another seed found one lower by over 0.1 eV for 29 (18%), by 1.12 eV at most, and only a higher one for 25. It found one for 1 of the 2 that had none.", "In 14 random cases with no spin in the narrower cells, VASP's r²SCAN+rVV10 gave the saddles' heights over their two ends within 0.008 eV of this program's on average (1.0% of their mean size), and 0.04 eV at worst."], "outcome": "The top is a saddle that was converged on DFT's forces, with a negative curvature along its mode. DFT relaxations from its two sides gave the structures before and after it. Those could stop at 0.05 eV/Å, so either may be a shelf and no true minimum.", "top_above_the_reactants_eV": {"covered": {"rev-vdW-DF2": 0.14, "r²SCAN+rVV10": 0.15, "optB88-vdW": 0.08, "RPBE": 0.06, "range": "0.09 eV, 84% of their mean size (0.07 eV without RPBE)"}, "clean": {"rev-vdW-DF2": 0.09, "r²SCAN+rVV10": 0.02, "optB88-vdW": 0.21, "RPBE": 0.13}}, "top_above_the_free_molecule_eV": {"covered": {"rev-vdW-DF2": -2.13, "r²SCAN+rVV10": -2.43, "optB88-vdW": -1.9, "RPBE": 0.7, "range": "3.13 eV, 175% of their mean size (0.53 eV without RPBE)", "signs": "differ, but only by RPBE's"}, "clean": {"rev-vdW-DF2": -3.32, "r²SCAN+rVV10": -3.77, "optB88-vdW": -3.08, "RPBE": -0.46}}, "rise_of_the_top_from_the_clean_face_eV": {"rev-vdW-DF2": 1.19, "r²SCAN+rVV10": 1.34, "optB88-vdW": 1.18, "RPBE": 1.16, "range": "0.18 eV, 15% of their mean size (0.16 eV without RPBE)", "signs": "agree"}, "entrance": "PET-MAD pressed the molecule through the layer onto the slab and lifted it off in several ways, and DFT relaxed only the highest point of the lowest one or two, with the height of its centre held and springs that keep its bonds from stretching far, which can raise it. A point whose layer then moved by over 0.8 Å is passed over, so the easiest way in may be lower. It lay 3.0 Å from the slab, and at -0.51 eV against the free molecule in rev-vdW-DF2. So no clear barrier over the gas was seen, but the potential may hide one further in.", "rates": {"about": "By transition-state theory, at kT/h over the highest in free energy of the top and the two sides, with no tunnelling, diffusion or count of equivalent paths. Where two fragments meet, a constant is per site, and is to be multiplied by both coverages. The adsorbate's atoms vibrate harmonically on a rigid slab, with imaginary modes and those under 50 cm⁻¹ raised to that, which understates the entropy of what is loosely bound. They leave out the layer's own vibrations and the entropy of its arrangements. The products apart have no energy here, so no rise to them is counted.", "°C": [200, 300, 400], "forward": {"rev-vdW-DF2_zero_point_change_to_the_top_eV": -0.01, "rev-vdW-DF2_prefactor_over_the_top_at_300_°C_per_s": "1.5e+13", "log10_rate_constant_per_s": {"rev-vdW-DF2": [11.7, 12.0, 12.2], "r²SCAN+rVV10": [11.6, 11.9, 12.1], "optB88-vdW": [12.4, 12.6, 12.7], "RPBE": [12.6, 12.7, 12.8], "range": [1.0, 0.8, 0.7], "range_without_RPBE": [0.8, 0.7, 0.6]}}, "from_the_gas": {"about": "Of an ideal gas that is trapped at every collision, and then either leaves or takes this step, on 15 sites a nm². It assumes a free way to where the path begins, which may be a ready hole in the layer, so the real chance may be orders of magnitude lower.", "collisions_per_site_and_s_at_10_Pa": [5300.0, 4800.0, 4500.0], "log10_chance_per_collision_if_the_way_in_is_free": {"rev-vdW-DF2": [0.0, 0.0, 0.0], "r²SCAN+rVV10": [0.0, 0.0, 0.0], "optB88-vdW": [0.0, 0.0, 0.0], "RPBE": [-11.5, -10.2, -9.3], "range": [11.5, 10.2, 9.3], "range_without_RPBE": [0.0, 0.0, 0.0]}}}, "in_rev-vdW-DF2": {"apart": {"RuCp2*": "Ru to 5 Ru; C to 1 Ru (×6); C to 2 Ru"}, "along_the_path": {"before": {"eV_against_the_top_on_the_structures_mesh": -0.13, "parting_Ru1–C2_Å": 2.42, "bonded": "Ru to 5 Ru; C to 1 Ru (×6); C to 2 Ru"}, "top": {"eV_against_the_top_on_the_structures_mesh": 0.0, "parting_Ru1–C2_Å": 2.79, "bonded": "Ru to 5 Ru; C to 1 Ru (×5); C to 2 Ru"}, "after": {"eV_against_the_top_on_the_structures_mesh": -0.07, "parting_Ru1–C2_Å": 3.29, "bonded": "Ru to 5 Ru; C to 1 Ru (×5); C to 2 Ru"}}, "at_the_top": {"bonds_to_the_slab_Å": {"Ru1–Ru(s)": [2.57, 2.61, 2.64, 2.66, 2.77], "C4–Ru(s)": [2.16], "C6–Ru(s)": [2.24], "C8–Ru(s)": [2.29], "C10–Ru(s)": [2.17], "C16–Ru(s)": [2.23], "C18–Ru(s)": [2.21, 2.46]}, "own_bonds_Å": {"C2–C4": 1.46, "C4–C6": 1.44, "C6–C8": 1.45, "C2–C10": 1.45, "C8–C10": 1.44, "Ru1–C12": 2.18, "Ru1–C14": 2.54, "C12–C14": 1.42, "C14–C16": 1.45, "C16–C18": 1.45, "Ru1–C20": 2.25, "C12–C20": 1.43, "C18–C20": 1.48}, "bader_charge_e": -0.3, "bader_charges_e": {"Ru1": 0.21, "C2": -0.13, "C4": -0.11, "C6": -0.1, "C8": -0.1, "C10": -0.12, "C12": -0.13, "C14": -0.08, "C16": -0.1, "C18": -0.17, "C20": -0.1}, "work_function_eV": {"the_layer_alone": 5.53, "with_it": 4.41}, "wavenumbers_cm-1": "73i 71 79 119 122 130 140 172 183 198 220 275 292 370 375 555 568 575 577 677 739 748 753 757 758 774 778 783 818 835 846 864 870 940 941 973 994 1006 1017 1030 1035 1045 1057 1186 1224 1256 1272 1309 1310 1339 1358 1368 1383 2661 2828 3097 3112 3113 3116 3121 3129 3132 3134", "to_the_nearest_spectators_Å": ["H21–H(l) 2.06", "H19–H(l) 2.16", "C16–H(l) 2.41"], "structure_Å": "Ru1 0.00 0.00 0.83; C2 -2.61 0.22 1.77; H3 -1.66 0.74 2.01; C4 -3.88 0.93 1.89; H5 -3.96 1.97 2.22; C6 -4.92 -0.06 1.95; H7 -5.94 0.12 2.27; C8 -4.30 -1.37 1.95; H9 -4.82 -2.29 2.22; C10 -2.87 -1.19 1.96; H11 -2.14 -1.91 2.34; C12 0.48 -0.48 2.90; H13 -0.42 -0.45 3.51; C14 1.47 0.53 2.82; H15 1.40 1.52 3.27; C16 2.68 -0.04 2.26; H17 3.68 0.33 2.48; C18 2.37 -1.38 1.82; H19 3.09 -2.23 2.00; C20 0.93 -1.60 2.12; H21 0.47 -2.58 2.10; Ru(s) 0.57 0.45 -1.68; Ru(s) -0.78 -1.83 -0.91; Ru(s) -2.01 0.53 -0.84; Ru(s) 2.44 -0.06 0.04; Ru(s) 1.19 2.35 -0.01; Ru(s) -4.61 0.71 -0.13; Ru(s) -3.33 -1.68 -0.11; Ru(s) 3.78 -2.39 0.07; H(l) -0.40 -3.17 0.33; H(l) 4.50 -3.62 1.14; H(l) 2.81 1.83 0.74"}}, "notes": ["RuCp2* is bound differently on the clean face (Ru to 5 Ru; C to 1 Ru (×6)), so the two faces' values are of unlike states.", "The two faces' tops are bound in unlike ways, so their difference includes a change of path.", "In RPBE the reactant lies above the free molecule at this structure, so barriers and rates from that state mean little there."], "doubts": ["Some of these results are doubtful; see the notes after them."], "notes_on_the_results": {"doubts": ["RuCp2* has a ring that lies on the surface, and holds its Ru by only one carbon, so it's well on the way to splitting.", "In rev-vdW-DF2 1 of 2 starts of RuCp2* on the clean face didn't stay as they were. The lowest of those became Ru(Cp)* + (Cp)*, 1.53 eV below the given state, which may be short-lived."]}, "run_times": ["a search for a fragment's layers with the learned potential PET-MAD (140 atoms): 1,670 s on 16 vCPUs (AMD EPYC).", "anneals by molecular dynamics, and relaxations with a learned potential, and not DFT (120 atoms): 63 s on one shared H100.", "relaxations with a learned potential, and not DFT (120 atoms): 1 s on one shared H100.", "rev-vdW-DF2 relaxation of a slab in our DFT code, 4 runs (120 atoms): 158 to 213 s each on 16 vCPUs (AMD EPYC).", "rev-vdW-DF2 single point on a slab in our DFT code, with a search for lower electronic states, 4 runs (120 to 141 atoms): 68 to 2,191 s each on 16 vCPUs (AMD EPYC, Intel Xeon).", "a search for a fragment's poses with the learned potential PET-MAD (121 atoms): 1,152 s on 16 vCPUs (AMD EPYC).", "a search for a step's saddles with the learned potential PET-MAD, 3 runs (121 to 141 atoms): 3,038 to 5,044 s each on 16 vCPUs (AMD EPYC, Intel Xeon).", "a search for a fragment's poses among spectators with the learned potential PET-MAD (141 atoms): 1,120 s on 16 vCPUs (AMD EPYC).", "rev-vdW-DF2 search for a saddle and its ends in our DFT code, with the learned potential PET-MAD choosing the steps, 2 runs (141 atoms): 1,881 to 3,136 s each on 16 vCPUs (AMD EPYC, Intel Xeon).", "r²SCAN+rVV10 single point on a slab in our DFT code, with a search for lower electronic states, 2 runs (120 to 141 atoms): 395 to 1,143 s each on 16 vCPUs (AMD EPYC, Intel Xeon).", "optB88-vdW single point on a slab in our DFT code, with a search for lower electronic states, 2 runs (120 to 141 atoms): 85 to 140 s each on 16 vCPUs (AMD EPYC, Intel Xeon).", "RPBE single point on a slab in our DFT code, with a search for lower electronic states, 2 runs (120 to 141 atoms): 63 to 102 s each on 16 vCPUs (AMD EPYC, Intel Xeon).", "rev-vdW-DF2 force constants of an adsorbate by finite differences in our DFT code, 4 runs (141 atoms): 1,403 to 2,668 s each on 16 vCPUs (AMD EPYC, Intel Xeon)."]}